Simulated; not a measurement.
{"formula": "TlI", "space_group": "Pm-3m", "property": "the optical frequencies, with the atoms that move in each", "method": {"name": "lattice dynamics at Γ, starting from the crystal as relaxed in vdW-DF-cx", "program": "VASP 6.6.1", "run_in": "vdW-DF-cx", "as_run": ["VASP calculated the vibrations at Γ from displacements in vdW-DF-cx, for the relaxed crystal."], "in_general": "The harmonic frequencies at the zone centre of the primitive cell are calculated in the ground state's own method and magnetic order, for a metal or an insulator. They leave out the longitudinal shift, anharmonicity and the rest of the zone, so they can't show that a crystal is stable. Against 15 or more crystals' measurements, r²SCAN's and HSE06's highest frequency was typically 2 or 3% off, more if soft. Our DFT code gives the force constants, or VASP the forces on displaced atoms, from which our own scripts take them. The scripts impose the crystal's symmetry and the acoustic sum rule, and find the modes."}, "notes": ["VASP calculated the vibrations at Γ from displacements in vdW-DF-cx, for the relaxed crystal."], "structure": {"cell": {"a": 4.155}, "sites": [["Tl", "1a", 0, 0, 0], ["I", "1b", 0.5, 0.5, 0.5]], "relaxed_in": "vdW-DF-cx", "starting_structure": "a calculated one from the Materials Project"}, "values": {"lowest_optical_vibration_at_Γ_in_cm⁻¹": 38, "highest_vibration_at_Γ_without_the_longitudinal_shift_in_cm⁻¹": 38}, "notes_on_the_results": {"notes": ["Optical vibrations at Γ in cm⁻¹: 38 (×3). Its kinetic energy is 62% I and 38% Tl. In a polar crystal these are the transverse frequencies.", "Each element's frequency in cm⁻¹, if one of its atoms moved in every primitive cell, all in step, with the other atoms held, as a root mean square over sites and directions: Tl 24 and I 30. The root mean square of all the frequencies at Γ, with the three acoustic ones as zero, is 27 cm⁻¹."]}, "run_times": {"this_calculation": ["VASP, vdW-DF-cx forces in one displaced cell for Γ phonons, 2 runs (2 atoms, 256 k-points): 21 to 23 s each on 16 vCPUs."]}}